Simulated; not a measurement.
{"formula": "TlIn2TiI6", "space_group": "P1", "property": "magnetic ground state among collinear orders", "method": {"name": "r²SCAN+U+rVV10 (U = 1.4 eV on Ti)", "program": "dft", "known_error": "On oxides and halides with a U in our tests, it told rightly whether a magnet has a net moment or is an antiferromagnet in 158 of 184, missed measured ordered moments by 0.3 μB on average, and gave an order to 10 of 11 that really have none. Its competing phases and elements may have used any of our builds. Put on one zero, their energies agreed within 0.13 meV per atom in nine of ten, but about one magnetic run in fifty ended in another state."}, "notes": ["The moments are spins alone, and a site's is that within a sphere whose radius is about 0.4 of its atom's shortest bond.", "The values with spin–orbit coupling rest on a further run, with no atom moved and the spins started along c. All the others leave it out.", "In our tests on five chlorides and bromides, the gap in r²SCAN with a U was up to 1.5 eV too narrow.", "A U can give moments to a compound with one d electron that really has none, as it does the metal SrVO₃, and VO₂, whose ions really pair.", "With a U, an order of the d orbitals can distort a crystal far more than it really does."], "caution": "Some of these results are doubtful; see the notes after them.", "values": {"magnetic_order": "ferromagnetic", "kind_of_order_is_decided_in_this_method": false, "net_moment_μB_per_formula_unit": 1.0, "magnetisation_T": 0.028, "site_moments_μB": {"Ti": 0.97}, "with_spin_orbit": {"sizes_of_spin_moments_μB": {"Ti": 0.98}, "net_spin_moment_μB_per_formula_unit": 1.01}, "without_it_on_the_same_k_points": {"sizes_of_spin_moments_μB": {"Ti": 0.97}, "net_spin_moment_μB_per_formula_unit": 1.0}, "list_of_orders": [{"order": "parallel spins", "energy_meV_per_magnetic_atom": 0}, {"order": "spins opposed in all of the Ti–Ti pairs at 8.25 Å and all at 8.30 Å", "energy_meV_per_magnetic_atom": 0.2}, {"order": "spins opposed in half of the Ti–Ti pairs at 8.25 Å and all at 8.30 Å", "energy_meV_per_magnetic_atom": 0.2}, {"order": "spins opposed in none of the Ti–Ti pairs at 8.25 Å and all at 8.30 Å", "energy_meV_per_magnetic_atom": 0.3}]}, "structure": {"cell": {"a": 8.25, "b": 8.256, "c": 8.295, "alpha": 61.27, "beta": 61.59, "gamma": 61.34}, "sites": [["Tl", "1a", 0, 0, 0], ["In", "1a", 0.2789, 0.2773, 0.2752], ["In", "1a", 0.8009, 0.7964, 0.8011], ["Ti", "1a", 0.4893, 0.4897, 0.4919], ["I", "1a", 0.1427, 0.6834, 0.3903], ["I", "1a", 0.2714, 0.6137, 0.8232], ["I", "1a", 0.3871, 0.1438, 0.6858], ["I", "1a", 0.6156, 0.8175, 0.2764], ["I", "1a", 0.6831, 0.3855, 0.1463], ["I", "1a", 0.8217, 0.2706, 0.6149]], "relaxed_in": "r²SCAN+U+rVV10 (U = 1.4 eV on Ti)", "starting_structure": "a calculated one from the Alexandria database"}, "ground_state": {"method": "r²SCAN+U+rVV10", "program": "dft", "energy_above_hull_meV_per_atom": 79}, "notes_on_the_results": {"notes": ["By their coarse meshes of k-points, the list's energies can be several meV off.", "The crystal's structure is within 0.1 Å of space group R3.", "The crystal's relaxation began in space group R3 with 10 atoms in the primitive cell, and didn't keep that symmetry.", "The magnetic order is undecided, since the lowest states are too close to rank with confidence. One of them has opposed spins and no net moment, and the values are for another. The spins lie 8.2 Å or more apart and hardly couple, so they would be paramagnetic at all but the lowest temperatures.", "This is the lowest state found from 13 collinear starts. The list's distances and energies, per Ti, are from rougher runs with fewer k-points, on the structure relaxed from parallel spins. With the full k-points, and relaxed only where that promised a gain, the best other state lies 0.2 meV per Ti higher. In the rougher runs, an opposed order at +0.3 meV per Ti has a gap in r²SCAN+U+rVV10 that is 0.16 eV wider than parallel spins'. The list leaves out further states, from +0.3 up.", "The electrons with a U may settle in several states, and this is the lowest that a search found in this cell. The orbitals with a U have less symmetry than the starting structure, and the atoms were free to follow. A run that starts from free atoms' orbitals, with high parallel spins, ends instead in a metal. That lies 28 meV per atom above the lowest state that a search of the orbitals finds, with both on a starting guess that a learned potential had relaxed and DFT hadn't."]}}